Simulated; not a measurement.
{"title": "First ligand exchange, on α-cristobalite SiO₂(101) with 4.9 single silanols per nm²: Hf(MeCp)₂Me(OMe) binds at O–H and loses OMe as MeOH", "sort": "first ligand exchange", "process": "Steps of this sort occur in a precursor's half-cycle of atomic layer deposition. These molecules and this surface are one of many combinations that were calculated for comparison, and need not be a working process.", "equation": "O–H* + Hf(MeCp)₂Me(OMe) → O–Hf(MeCp)₂Me* + MeOH", "notation": "A star marks what is bound to the surface. MeCp is methylcyclopentadienyl, Me is methyl and OMe is methoxo.", "surface": "α-cristobalite SiO₂(101) with 4.9 single silanols per nm²", "molecules": ["Hf(MeCp)₂Me(OMe), methoxo(methyl)bis(methylcyclopentadienyl)hafnium", "MeOH, methanol"], "series": [{"series": "on several surfaces: Hf(MeCp)₂Me(OMe) binds at X–H and loses OMe as MeOH", "what_changes": "the surface", "here": "α-cristobalite SiO₂(101) with 4.9 single silanols per nm²"}, {"series": "on α-cristobalite SiO₂(101) with 4.9 single silanols per nm²: M(MeCp)₂Me(OMe) binds at O–H and loses OMe as MeOH", "what_changes": "the central atom M", "here": "Hf"}, {"series": "on α-cristobalite SiO₂(101) with 4.9 single silanols per nm²: a precursor of Hf binds at O–H and loses OMe as MeOH", "what_changes": "the rest of the precursor", "here": "Hf(MeCp)₂Me(OMe)"}, {"series": "on α-cristobalite SiO₂(101) with 4.9 single silanols per nm²: Hf(MeCp)₂Me(OMe) binds at O–H and loses L as HL", "what_changes": "which ligand L reacts", "here": "OMe"}], "method": {"slab": "The slab was cut from the bulk crystal, with two sheets of tetrahedra. Its lowest layers are held at the bulk's places, and their cut bonds are capped with H. Its top was annealed with the learned potential PET-MAD-S 1.6, and r²SCAN+rVV10 then chose among several forms. The cell has r²SCAN+rVV10's own lattice constants. For this record DFT relaxed all but the 40 held atoms of the slab's 112 (Si₃₂H₁₆O₆₄), in a periodic cell of 12.86 by 12.86 Å at 99° (1.63 nm²) that is 27.5 Å high.", "dft": "Plane-wave PAW DFT in our DFT code, with a cutoff of 540 eV (around which the plane waves fade out), the Γ point alone, Gaussian smearing of 0.01 eV and a dipole correction. Each gas is one molecule in a box, at the same cutoff. Structures were converged on r²SCAN+rVV10's own forces, to 0.03 eV/Å unless a doubt says otherwise, by our optimiser, in which a learned potential only chooses the next point. Each energy is then a single point with a search for lower electronic states, magnetic ones included. The values in HSE06-D3(BJ), rev-vdW-DF2, RPBE and ωB97M-V are such single points on r²SCAN+rVV10's structures, and not those methods' own minima or saddles. RPBE has no dispersion term, so can put a state that dispersion binds, as it does a large adsorbed molecule, far too high.", "search": "Paths were searched with the potential PET-MAD (PET-MAD-S 1.6, learned from r²SCAN without spin), with D3(BJ) added. From 8 choices of reacting atoms it relaxed 205 poses with the bonds half made, tried to climb from 32 of them to saddles, and drove the bonds from 20 other starts, and found 45 paths, repeats included. The choices were of these sorts: at an OH bonded to one Si, with that group's own hydrogen; at an OH bonded to one Si, with the proton of a neighbour, an OH bonded to one Si; at an OH bonded to one Si, with that group's own hydrogen, from a start that also touches an OH bonded to one Si. A second learned potential made 173 further searches for saddles and relaxed 200 poses of the adsorbed gas. 5 of the lowest paths were then tried in DFT. The record gives one that runs downhill from the gas if there is one, and otherwise the lowest, preferring those without side reactions. Each saddle has a negative curvature in DFT, and was followed down on both sides. A lower path, or another reaction altogether, may exist. Any barrier between the gas and the path's start wasn't searched for in DFT.", "zero_point_terms": "They are harmonic, from the vibrations of 9 atoms at and around the reacting bonds, with all the others held. Each is for r²SCAN+rVV10's own states, and needn't suit a method whose value is between others. None is given for a value whose free molecule isn't wholly among those atoms.", "warnings": "The optimiser's points go through the program's interface for dynamics, which can warn of a trajectory's energy whenever the search jumps to an unrelated structure. A real change of electronic state at a given structure shows against its single point, and is then listed as a doubt."}, "known_errors": ["This sort of step missed our check against measurements. Against 4 measured apparent activation energies, of silanes with silica's OH and of water with Al–CH₃, with zero-point terms added, r²SCAN+rVV10 was off by 0.27 eV on average (31% of their mean size), and too low in 2. On the same structures the error was 0.26 eV (30%) in HSE06-D3(BJ), 0.28 eV (33%) in rev-vdW-DF2, 0.48 eV (56%) in RPBE. Of 5 differences over 0.3 eV between those cases, r²SCAN+rVV10 had the right sign in 3, and was off by 0.45 eV (55%) on average. One reference was measured in supercritical CO₂, and one is our slope through two measured rates. No barrier of a metal precursor, or on a nitride, was checked. As a rough test of energies, one molecule's ligand exchanges in r²SCAN+rVV10 released this share of a whole cycle's measured heat, which includes the film's condensation: 72% for Al₂O₃.", "In 97 random steps of this kind, searched with one potential, a second search with twice the tries found a path more than 0.1 eV lower, or one with no barrier, in 16, where barriers averaged 0.9 eV. Three slower ones hadn't ended, and neither search can find a mechanism that wasn't among its routes.", "On our structures, mostly of non-metals, VASP's single points repeated 133 of r²SCAN+rVV10's barriers to 0.008 eV on average (1% of their mean size), and 159 reaction energies to 0.012 eV (1%). A finer k-mesh moved such values by under 0.01 eV on average (under 1%), and by 0.17 eV at most.", "Energies are electronic ones, extrapolated to no smearing, with no zero-point, thermal or entropy terms and no spin–orbit coupling. They hold for this slab and coverage, and the slab's size wasn't varied for this case."], "reacting_bonds": {"site_and_mechanism": "at an OH bonded to one Si, with that group's own hydrogen", "bonds_to_form": ["H109–O145", "Hf113–O105"], "bonds_to_break": ["O105–H109"], "bonds_free_to_break_or_stay": ["Hf113–O145"]}, "outcome": "One saddle was found on the path. The path's largest rise is from the path's end to the products apart.", "values": [{"quantity": "barrier", "definition": "The energy of the saddle less that of the adsorbed complex. The path itself starts 0.11 eV above the latter, and no barrier between those two was calculated.", "eV": {"r²SCAN+rVV10": 0.37, "HSE06-D3(BJ)": 0.45, "rev-vdW-DF2": 0.39, "RPBE": 0.71, "ωB97M-V": 0.45}, "agreement": "The slab's 4 methods with dispersion span 0.08 eV, or 22% of r²SCAN+rVV10's value.", "zero_point_term_to_add_eV": {"r²SCAN+rVV10": -0.08}}, {"quantity": "saddle's energy from the gas", "definition": "The energy of the saddle less that of the reactants apart. It's negative where the saddle lies below the gas's level.", "eV": {"r²SCAN+rVV10": -0.74, "HSE06-D3(BJ)": -0.77, "rev-vdW-DF2": -0.59, "RPBE": 1.01, "ωB97M-V": -0.73}, "agreement": "The slab's 4 methods with dispersion agree on the sign, and span 0.18 eV, or 24% of r²SCAN+rVV10's value. RPBE, without dispersion, has the opposite sign to r²SCAN+rVV10."}, {"quantity": "reverse barrier", "definition": "The energy of the saddle less that of the path's end.", "eV": {"r²SCAN+rVV10": 0.68, "HSE06-D3(BJ)": 0.82, "rev-vdW-DF2": 0.68, "RPBE": 0.94, "ωB97M-V": 0.77}, "agreement": "The slab's 4 methods with dispersion span 0.14 eV, or 21% of r²SCAN+rVV10's value.", "zero_point_term_to_add_eV": {"r²SCAN+rVV10": -0.11}}, {"quantity": "largest rise", "definition": "Each method's own largest rise from one state to a later one, between the reactants and the products, among the states that it calculated. In r²SCAN+rVV10 it's from the path's end to the products apart.", "eV": {"r²SCAN+rVV10": 0.71, "HSE06-D3(BJ)": 0.7, "rev-vdW-DF2": 0.69, "RPBE": 1.01, "ωB97M-V": 0.69}, "agreement": "The slab's 4 methods with dispersion span 0.02 eV, or 3% of r²SCAN+rVV10's value.", "zero_point_term_to_add_eV": {"r²SCAN+rVV10": -0.07}}, {"quantity": "adsorption energy", "definition": "The energy of the adsorbed complex less that of the reactants apart. It's negative where the gas binds, before it reacts. Only places near the reacting sites were searched.", "eV": {"r²SCAN+rVV10": -1.11, "HSE06-D3(BJ)": -1.21, "rev-vdW-DF2": -0.98, "RPBE": 0.3, "ωB97M-V": -1.18}, "agreement": "The slab's 4 methods with dispersion agree on the sign, and span 0.23 eV, or 21% of r²SCAN+rVV10's value. RPBE, without dispersion, has the opposite sign to r²SCAN+rVV10."}, {"quantity": "reaction energy", "definition": "The energy of the products apart less that of the reactants apart. It's negative where the step releases energy. The surface after was relaxed from this path's end, and may not be in its lowest form.", "eV": {"r²SCAN+rVV10": -0.7, "HSE06-D3(BJ)": -0.89, "rev-vdW-DF2": -0.57, "RPBE": 0.12, "ωB97M-V": -0.81}, "agreement": "The slab's 4 methods with dispersion agree on the sign, and span 0.32 eV, or 46% of r²SCAN+rVV10's value. RPBE, without dispersion, has the opposite sign to r²SCAN+rVV10."}, {"quantity": "reaction energy to the lowest product found", "definition": "The same equation's energy, to the lowest product of a separate search over sites and conformers, which a learned potential proposed and DFT relaxed. No path to that product was calculated. This case's series take this value. Its route or site, before it relaxed: at an OH bonded to one Si, with that group's own hydrogen. In it O105 is bonded to Si81 and Hf113.", "eV": {"r²SCAN+rVV10": -0.83, "HSE06-D3(BJ)": -1.01, "rev-vdW-DF2": -0.7, "RPBE": 0.15, "ωB97M-V": -0.94}, "agreement": "The slab's 4 methods with dispersion agree on the sign, and span 0.31 eV, or 37% of r²SCAN+rVV10's value. RPBE, without dispersion, has the opposite sign to r²SCAN+rVV10."}, {"quantity": "reaction energy before anything leaves", "definition": "The energy of the path's end less that of the reactants apart.", "eV": {"r²SCAN+rVV10": -1.41, "HSE06-D3(BJ)": -1.58, "rev-vdW-DF2": -1.26, "RPBE": 0.07, "ωB97M-V": -1.5}, "agreement": "The slab's 4 methods with dispersion agree on the sign, and span 0.32 eV, or 23% of r²SCAN+rVV10's value. RPBE, without dispersion, has the opposite sign to r²SCAN+rVV10."}, {"quantity": "desorption energy of what leaves", "definition": "The energy of the products apart less that of the path's end. It includes the surface's relaxation afterwards, and no barrier to it was searched for.", "eV": {"r²SCAN+rVV10": 0.71, "HSE06-D3(BJ)": 0.7, "rev-vdW-DF2": 0.69, "RPBE": 0.06, "ωB97M-V": 0.69}, "agreement": "The slab's 4 methods with dispersion agree on the sign, and span 0.02 eV, or 3% of r²SCAN+rVV10's value. RPBE, without dispersion, has the same sign as r²SCAN+rVV10.", "zero_point_term_to_add_eV": {"r²SCAN+rVV10": -0.07}}], "rate_constants": {"about": "log₁₀ of rates in s⁻¹ over one saddle at one site, by harmonic transition-state theory. Each takes its method's energies, and r²SCAN+rVV10's quantum vibrations of the atoms that the zero-point terms cover, with those under 50 cm⁻¹ raised to that. The spread is that of the methods with dispersion. It isn't the whole error, since tunnelling, other paths, anharmonic motion and the other atoms' entropy are left out. None is given where a barrier is too low for the theory, or from a molecule that the method binds by under 3kT. They haven't been checked against measurements, and aren't rates of growth or etching.", "tables": [{"of": "From the adsorbed complex over the saddle. The molecule can desorb instead, so this doesn't rank gases by how readily they react. Another stretch of the step rises by more than this barrier, so the whole step can be slower.", "rates": [{"celsius": 100, "log10_per_second": {"r²SCAN+rVV10": 8.1, "HSE06-D3(BJ)": 7.1, "rev-vdW-DF2": 7.9, "RPBE": null, "ωB97M-V": 7.1}, "spread_in_decades": 1.0}, {"celsius": 200, "log10_per_second": {"r²SCAN+rVV10": 8.9, "HSE06-D3(BJ)": 8.1, "rev-vdW-DF2": 8.8, "RPBE": null, "ωB97M-V": 8.1}, "spread_in_decades": 0.8}, {"celsius": 300, "log10_per_second": {"r²SCAN+rVV10": 9.4, "HSE06-D3(BJ)": 8.8, "rev-vdW-DF2": 9.3, "RPBE": null, "ωB97M-V": 8.8}, "spread_in_decades": 0.6}, {"celsius": 400, "log10_per_second": {"r²SCAN+rVV10": 9.8, "HSE06-D3(BJ)": 9.3, "rev-vdW-DF2": 9.7, "RPBE": null, "ωB97M-V": 9.2}, "spread_in_decades": 0.6}]}, {"of": "Backwards from the path's end over the saddle. The molecule can desorb instead, so this doesn't rank gases by how readily they react.", "rates": [{"celsius": 100, "log10_per_second": {"r²SCAN+rVV10": 4.1, "HSE06-D3(BJ)": 2.2, "rev-vdW-DF2": 4.1, "RPBE": null, "ωB97M-V": 2.8}, "spread_in_decades": 1.9}, {"celsius": 200, "log10_per_second": {"r²SCAN+rVV10": 5.7, "HSE06-D3(BJ)": 4.2, "rev-vdW-DF2": 5.7, "RPBE": null, "ωB97M-V": 4.7}, "spread_in_decades": 1.5}, {"celsius": 300, "log10_per_second": {"r²SCAN+rVV10": 6.7, "HSE06-D3(BJ)": 5.5, "rev-vdW-DF2": 6.7, "RPBE": null, "ωB97M-V": 5.9}, "spread_in_decades": 1.2}, {"celsius": 400, "log10_per_second": {"r²SCAN+rVV10": 7.5, "HSE06-D3(BJ)": 6.4, "rev-vdW-DF2": 7.5, "RPBE": null, "ωB97M-V": 6.8}, "spread_in_decades": 1.1}]}]}, "states": {"about": "All of these are r²SCAN+rVV10's, unless a key names another method. An atom's number is its place in the cell, and a bonded neighbour is any atom within about 1.3 times the sum of the covalent radii, which at a saddle can be a mere contact. Energies count from the surface before the step, with any arriving gas far away. An imaginary wavenumber is from DFT's curvature along a direction that the optimiser's model gave, so its size is a lower limit. Stiff vibrations are the harmonic ones above 1300 cm⁻¹, of the atoms around the reacting bonds alone. A slab's gap and edges are those of the whole thin slab at its k-points, surface states and underside included, so they aren't the material's own. Where a molecule has no bound empty level, its LUMO is a state of its box. The dipole is the whole cell's, and is positive where its positive end is on top.", "in_order": [{"state": "the surface before the step", "is": "a minimum", "lengths_Å": {"O105–H109": 0.96}, "stiff_vibrations_per_cm": [3799], "bonded_neighbours_Å": {"O105": "H109 0.96, Si81 1.63", "H109": "O105 0.96"}, "bader_charges_e": {"O105": -1.45, "H109": 0.62}, "gap_eV": {"r²SCAN+rVV10": 6.72, "HSE06-D3(BJ)": 7.77}, "band_edges_from_the_vacuum_eV": {"r²SCAN+rVV10": {"highest_filled": -8.31, "lowest_empty": -1.59}, "HSE06-D3(BJ)": {"highest_filled": -9.17, "lowest_empty": -1.4}}, "dipole_e_Å": -0.08}, {"state": "the arriving gas", "is": "a molecule of HfC₁₄H₂₀O", "lengths_Å": {"Hf113–O145": 1.93}, "stiff_vibrations_per_cm": [1475, 1486, 1492, 2960, 3011, 3025], "bonded_neighbours_Å": {"Hf113": "O145 1.93, 11 C at 2.26 to 2.56", "O145": "C144 1.39, Hf113 1.93"}, "bader_charges_e": {"Hf113": 2.27, "O145": -1.24}, "homo_lumo_gap_eV": {"r²SCAN+rVV10": 4.43, "HSE06-D3(BJ)": 5.23}}, {"state": "the adsorbed complex", "is": "a minimum off the path, the lowest that was found with the gas whole, which may lie at another site", "energy_eV": -1.11, "lengths_Å": {"Hf113–O145": 1.99, "O145–H102": 1.6, "C144–H102": 2.29}, "stiff_vibrations_per_cm": [1477, 1494, 1503, 2980, 3046, 3074, 3784], "bonded_neighbours_Å": {"H102": "O98 1.00", "Hf113": "O145 1.99, 11 C at 2.24 to 2.56", "C144": "H146 1.09, H148 1.09, H147 1.10, O145 1.42", "O145": "C144 1.42, Hf113 1.99"}, "bader_charges_e": {"H102": 0.66, "Hf113": 2.28, "C144": 0.56, "O145": -1.24, "sum over the atoms from the gas": 0.07}, "gap_eV": {"r²SCAN+rVV10": 3.73, "HSE06-D3(BJ)": 4.58}, "dipole_e_Å": 0.27}, {"state": "the path's start", "is": "a minimum", "energy_eV": -1.0, "lengths_Å": {"H109–O145": 2.15, "Hf113–O105": 3.51, "O105–H109": 0.97, "Hf113–O145": 2.03}}, {"state": "the saddle", "is": "a saddle", "energy_eV": -0.74, "lengths_Å": {"H109–O145": 1.27, "Hf113–O105": 2.38, "O105–H109": 1.14, "Hf113–O145": 2.22}, "angles_deg": {"O105–H109–O145": 142, "Hf113–O145–H109": 81, "H109–O105–Hf113": 76, "O145–Hf113–O105": 59}, "imaginary_wavenumber_per_cm": 371, "stiff_vibrations_per_cm": [1479, 1487, 1493, 1730, 3019, 3090, 3109], "bonded_neighbours_Å": {"O105": "H109 1.14, Si81 1.61, Hf113 2.38", "H109": "O105 1.14", "Hf113": "O145 2.22, O105 2.38, 11 C at 2.27 to 2.58", "O145": "C144 1.42, Hf113 2.22"}, "bader_charges_e": {"O105": -1.53, "H109": 0.65, "Hf113": 2.27, "O145": -1.24}, "gap_eV": {"r²SCAN+rVV10": 4.4, "HSE06-D3(BJ)": 5.13}, "dipole_e_Å": 0.33}, {"state": "the path's end", "is": "a minimum", "energy_eV": -1.41, "lengths_Å": {"H109–O145": 0.97, "Hf113–O105": 2.01, "O105–H109": 2.95, "Hf113–O145": 4.2}, "stiff_vibrations_per_cm": [1402, 1473, 1488, 1509, 3007, 3073, 3115, 3658], "bonded_neighbours_Å": {"O105": "Si81 1.60, Hf113 2.01", "H109": "O145 0.97", "Hf113": "O105 2.01, 11 C at 2.24 to 2.59", "O145": "H109 0.97, C144 1.43"}, "bader_charges_e": {"O105": -1.52, "H109": 0.62, "Hf113": 2.28, "O145": -1.17}, "gap_eV": {"r²SCAN+rVV10": 4.18, "HSE06-D3(BJ)": 4.99}, "dipole_e_Å": 0.4}, {"state": "the surface after the step", "is": "a minimum", "lengths_Å": {"Hf113–O105": 2.01}, "bonded_neighbours_Å": {"O105": "Si81 1.60, Hf113 2.01", "Hf113": "O105 2.01, 11 C at 2.24 to 2.58"}, "bader_charges_e": {"O105": -1.53, "Hf113": 2.28}, "gap_eV": {"r²SCAN+rVV10": 4.11, "HSE06-D3(BJ)": 4.93}, "band_edges_from_the_vacuum_eV": {"r²SCAN+rVV10": {"highest_filled": -5.69, "lowest_empty": -1.58}, "HSE06-D3(BJ)": {"highest_filled": -6.13, "lowest_empty": -1.2}}, "dipole_e_Å": 0.49}, {"state": "the leaving gas", "is": "a molecule of CH₄O", "lengths_Å": {"H109–O145": 0.96}, "stiff_vibrations_per_cm": [1376, 1475, 1495, 1508, 2989, 3037, 3113, 3832], "bonded_neighbours_Å": {"H109": "O145 0.96", "O145": "H109 0.96, C144 1.42"}, "bader_charges_e": {"H109": 0.56, "O145": -1.11}, "homo_lumo_gap_eV": {"r²SCAN+rVV10": 6.43, "HSE06-D3(BJ)": 7.07}}]}, "structures": {"about": "Positions in Å of the reacting groups and the atoms that hold them, with the vacuum along +z. The slab is periodic in its plane, so two bonded atoms may be printed a cell apart. The minima and saddles are r²SCAN+rVV10's.", "the path's start": "Si81 5.07 12.30 12.77; O105 4.98 11.61 14.23; H109 4.26 11.00 14.44; Hf113 3.48 11.29 17.39; C114 5.48 9.81 16.97; C115 4.90 9.26 18.13; C116 4.43 7.85 18.30; C117 4.98 10.24 19.15; C118 5.64 11.38 18.63; C119 5.93 11.12 17.26; H120 5.54 9.32 16.01; H121 3.45 7.79 18.79; H122 5.13 7.29 18.93; H123 4.36 7.34 17.34; H124 4.62 10.13 20.16; H125 5.87 12.28 19.17; H126 6.41 11.79 16.57; C127 2.75 13.20 15.95; C128 1.70 13.07 16.89; C129 0.27 12.74 16.61; C130 2.24 13.38 18.16; C131 3.61 13.72 18.00; C132 3.93 13.60 16.63; H133 2.69 12.95 14.90; H134 -0.32 13.66 16.55; H135 -0.17 12.14 17.41; H136 0.15 12.21 15.67; H137 1.70 13.36 19.09; H138 4.28 14.02 18.79; H139 4.89 13.78 16.17; C140 1.99 10.47 18.86; H141 0.97 10.67 18.52; H142 2.09 9.38 18.96; H143 2.08 10.88 19.87; C144 2.49 8.89 15.70; O145 2.74 10.30 15.78; H146 3.39 8.37 15.36; H147 1.68 8.71 14.99; H148 2.19 8.49 16.67", "the saddle": "Si81 5.08 12.29 12.77; O105 4.92 11.58 14.20; H109 4.20 10.76 14.52; Hf113 4.68 11.93 16.53; C114 7.00 11.07 15.98; C115 6.61 10.33 17.12; C116 6.49 8.84 17.22; C117 6.48 11.25 18.19; C118 6.79 12.54 17.72; C119 7.08 12.44 16.33; H120 7.16 10.66 15.00; H121 5.79 8.55 18.01; H122 7.46 8.40 17.46; H123 6.15 8.39 16.28; H124 6.19 11.00 19.20; H125 6.80 13.44 18.31; H126 7.36 13.24 15.67; C127 3.04 13.48 15.49; C128 2.51 13.31 16.79; C129 1.18 12.72 17.13; C130 3.45 13.87 17.69; C131 4.51 14.43 16.95; C132 4.28 14.18 15.58; H133 2.62 13.06 14.59; H134 0.39 13.45 16.92; H135 1.12 12.46 18.18; H136 0.96 11.84 16.52; H137 3.35 13.88 18.77; H138 5.36 14.95 17.35; H139 4.91 14.48 14.76; C140 3.65 10.89 18.27; H141 2.58 10.81 18.11; H142 4.03 9.87 18.40; H143 3.80 11.40 19.23; C144 3.05 9.09 15.83; O145 3.46 10.41 15.49; H146 3.88 8.50 16.22; H147 2.66 8.59 14.94; H148 2.26 9.14 16.58", "the path's end": "Si81 5.10 12.30 12.85; O105 5.09 11.72 14.33; H109 3.66 9.18 14.79; Hf113 5.40 12.51 16.15; C114 7.81 12.33 15.47; C115 7.76 11.60 16.67; C116 8.11 10.16 16.86; C117 7.43 12.51 17.71; C118 7.31 13.80 17.15; C119 7.52 13.69 15.75; H120 8.01 11.92 14.49; H121 7.71 9.78 17.80; H122 9.20 10.04 16.89; H123 7.75 9.53 16.05; H124 7.31 12.25 18.75; H125 7.08 14.70 17.69; H126 7.49 14.50 15.04; C127 3.04 13.29 15.74; C128 3.09 13.12 17.14; C129 2.20 12.22 17.94; C130 4.03 14.06 17.65; C131 4.51 14.83 16.57; C132 3.93 14.35 15.38; H133 2.49 12.66 15.05; H134 1.33 12.78 18.28; H135 2.71 11.82 18.81; H136 1.85 11.39 17.33; H137 4.29 14.17 18.69; H138 5.22 15.64 16.63; H139 4.12 14.73 14.39; C140 4.89 10.70 17.36; H141 3.86 10.39 17.18; H142 5.53 9.87 17.04; H143 5.02 10.81 18.44; C144 2.35 8.10 15.77; O145 2.80 9.34 15.22; H146 2.94 7.83 16.65; H147 2.39 7.30 15.04; H148 1.31 8.25 16.07"}, "run_times": ["search for the step's paths with the learned potential PET-MAD and D3(BJ) (148 atoms): 3,509 s on 16 vCPUs (AMD EPYC).", "first guesses at the step's saddles with the learned potential PET-MAD and D3(BJ) (148 atoms): 442 s on 16 vCPUs (AMD EPYC).", "searches for saddles and their ends with a learned potential, and not DFT, 3 runs (148 atoms): 49 to 177 s each on one shared H100.", "turning groups about their bonds, with no energies: 3 s on 4 vCPUs (Intel Xeon).", "relaxations with a learned potential, and not DFT, 2 runs (142 to 148 atoms): 36 to 46 s each on one shared H100.", "checks of the proposed structures with the learned potential PET-MAD and D3(BJ), 2 runs (148 atoms): 88 to 1,879 s each on 8 vCPUs (AMD EPYC, Intel Xeon).", "r²SCAN+rVV10 relaxation in our DFT code, with the learned potential PET-MAD choosing the steps, 10 runs (112 to 148 atoms): 40 to 652 s each on 16 vCPUs (AMD EPYC, Intel Xeon, Intel Xeon 6975P-C).", "r²SCAN+rVV10 single point in our DFT code, with a search for lower electronic states, 13 runs (112 to 148 atoms): 43 to 536 s each on 16 vCPUs (AMD EPYC, Intel Xeon).", "r²SCAN+rVV10 relaxation of a molecule in our DFT code, with the learned potential PET-MAD choosing the steps (36 atoms): 151 s on 16 vCPUs (AMD EPYC).", "r²SCAN+rVV10 single point of a molecule in our DFT code, with a search for lower electronic states (36 atoms): 60 s on 16 vCPUs (AMD EPYC).", "r²SCAN+rVV10 search for saddles and their ends in our DFT code, with the learned potential PET-MAD choosing the steps (148 atoms): 5,640 s on 16 vCPUs (Intel Xeon).", "search for the lowest product with the learned potential PET-MAD and D3(BJ) (148 atoms): 1,381 s on 16 vCPUs (AMD EPYC).", "r²SCAN+rVV10 relaxation of a molecule in our DFT code, with the learned potential PET-MAD choosing the steps, 2 runs (6 atoms): 26 to 27 s each on 8 vCPUs (AMD EPYC).", "r²SCAN+rVV10 single point of a molecule in our DFT code, with a search for lower electronic states, 2 runs (6 atoms): 22 to 23 s each on 8 vCPUs (AMD EPYC).", "rev-vdW-DF2 single point in our DFT code, with a search for lower electronic states, 2 runs (112 to 142 atoms): 34 to 80 s each on 16 vCPUs (AMD EPYC).", "RPBE single point in our DFT code, with a search for lower electronic states, 2 runs (112 to 142 atoms): 29 to 54 s each on 16 vCPUs (AMD EPYC, Intel Xeon).", "HSE06-D3(BJ) single point in our DFT code, with a search for lower electronic states (142 atoms): 420 s on 16 vCPUs (AMD EPYC 9755).", "ωB97M-V single point in our DFT code, with a search for lower electronic states (142 atoms): 2,500 s on 16 vCPUs (Intel Xeon).", "rev-vdW-DF2 single point of a molecule in our DFT code, with a search for lower electronic states (36 atoms): 38 s on 16 vCPUs (AMD EPYC).", "RPBE single point of a molecule in our DFT code, with a search for lower electronic states (36 atoms): 26 s on 16 vCPUs (AMD EPYC).", "HSE06-D3(BJ) single point of a molecule in our DFT code, with a search for lower electronic states (36 atoms): 12 s on one H200.", "ωB97M-V single point of a molecule in our DFT code, with a search for lower electronic states (36 atoms): 20 s on one H200.", "rev-vdW-DF2 single point of a molecule in our DFT code, with a search for lower electronic states (6 atoms): 23 s on 8 vCPUs (Intel Xeon).", "RPBE single point of a molecule in our DFT code, with a search for lower electronic states (6 atoms): 14 s on 8 vCPUs (Intel Xeon).", "HSE06-D3(BJ) single point of a molecule in our DFT code, with a search for lower electronic states (6 atoms): 24 s on 8 vCPUs (Intel Xeon).", "ωB97M-V single point of a molecule in our DFT code, with a search for lower electronic states (6 atoms): 50 s on 8 vCPUs (AMD EPYC).", "HSE06-D3(BJ) single point in our DFT code, with a search for lower electronic states (112 atoms): 18 s on one H200.", "ωB97M-V single point in our DFT code, with a search for lower electronic states (112 atoms): 29 s on one H200.", "rev-vdW-DF2 single points on 4 structures in our DFT code, with a search for lower electronic states (148 atoms): 308 s on 16 vCPUs (Intel Xeon).", "RPBE single points on 4 structures in our DFT code, with a search for lower electronic states (148 atoms): 160 s on 16 vCPUs (AMD EPYC).", "HSE06-D3(BJ) single points on 4 structures in our DFT code, with a search for lower electronic states (148 atoms): 1,038 s on 16 vCPUs (AMD EPYC).", "ωB97M-V single points on 4 structures in our DFT code, with a search for lower electronic states (148 atoms): 3,115 s on 16 vCPUs (AMD EPYC).", "r²SCAN+rVV10 force constants by finite differences in our DFT code, 6 runs (36 to 148 atoms): 117 to 1,153 s each on 16 vCPUs (AMD EPYC, Intel Xeon).", "r²SCAN+rVV10 force constants by finite differences in our DFT code (6 atoms): 142 s on 8 vCPUs (Intel Xeon)."]}